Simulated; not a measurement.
{"formula": "ZrTaCo", "space_group": "Fddd", "property": "optical response and colour of a metal", "method": {"name": "r²SCAN", "program": "dft", "known_error": "In our tests on 21 metals, its reflectance near 633 nm missed the measured one by 4 percentage points in the median, but by 19 to 28 in copper, TiN and AuAl₂, and in an earlier test by 38 in VN."}, "notes": ["The spectrum is that of independent particles, without local fields or spin–orbit coupling. The free electrons' damping isn't calculated, but taken as 0.1 eV. The transitions between bands are smeared by 0.1 eV, and their lifetimes, which would smooth peaks and dips, are left out.", "A reflectance is a flat surface's at normal incidence, and the colour is that of its mirror reflection in daylight. They and ε are means over polarisations. The film is free-standing and has that mean ε, and the sunlight is AM1.5G. The sphere is far smaller than the wavelength, and a value for a range is a mean over photon energy.", "The lowest plasmon is taken as the first energy at which ε₁ rises through zero with an ε₂ under 2, or under 5 if that zero is sharp. The strongest peak of energy loss can lie far higher. Over 8 eV ε₁ often grazes zero, so the plasmon can be many eV wide, and another zero could have counted. Its energy hasn't been tested against measurement.", "The remaining notes are on the crystal's structure and ground state.", "r²SCAN puts the magnetic metals Cr, Fe and Co too low in energy beside many of their compounds, so one that has been made can seem unstable, most of all where that element is among its competing phases."], "structure": {"origin_choice": 2, "cell": {"a": 5.158, "b": 8.931, "c": 17.251}, "sites": [["Zr", "16g", 0.125, 0.125, 0.0419], ["Ta", "16f", 0.125, 0.4559, 0.125], ["Co", "16g", 0.125, 0.125, 0.5021]], "relaxed_in": "r²SCAN", "starting_structure": "a calculated one from the Alexandria database"}, "values": {"unscreened_plasma_energy_of_free_electrons_eV": 2.21, "least_unscreened_plasma_energy_over_polarisations_eV": 2.03, "polarisation_of_plasmon_and_onset": "along a", "lowest_plasmon_eV": 18.56, "interband_onset_eV": null, "reflectance_percent": {"450 nm": 54, "550 nm": 56, "633 nm": 61, "650 nm": 62}, "permittivity_at_633_nm": {"ε1": -5.6, "ε2": 24}, "interband_ε2": {"0.5 eV": 106, "0.75 eV": 90, "1 eV": 64, "1.25 eV": 46, "1.5 eV": 39, "2 eV": 23, "3 eV": 19, "5 eV": 11}, "plasmonic_quality_−ε1/ε2_at_633_nm": 0.24, "colour_CIELAB": {"L*": 80, "a*": 3, "b*": 3, "C*": 4}, "sunlight_absorbed_by_an_opaque_piece_percent": 36, "daylight_through_a_10_nm_film_percent": 21, "width_of_hyperbolic_range_eV": 0.0, "absorption_of_a_small_sphere_in_water_um2_per_um3": {"400 to 700 nm": 13, "700 to 1350 nm": 3.4}, "mean_interband_ε2_from_800_to_2500_nm": 66}, "ground_state": {"method": "r²SCAN", "program": "dft", "energy_above_hull_meV_per_atom": 86, "magnetic_order": "none"}, "notes_on_the_results": {"notes": ["The free electrons' plasma energy is 2.21 eV (2.4 along a, 2.2 along b and 2.0 along c). The plasmon is given for light polarised along a, where the crystal conducts best. That polarisation's ε₁ first rises through zero at 0.49 eV, but with an ε₂ of 117 that is too damped to count as a plasmon. The lowest zero that is sharp, or has little loss, is the plasmon at 18.56 eV.", "For light polarised along a, the ε₂ of the transitions between bands is already over 1 at 0.3 eV, the lowest energy that is looked at, so no onset is given. A clear window, in which it stays under 1 just above the plasmon, is looked for only where the plasmon lies under 5 eV.", "At 633 nm, depending on the polarisation, it reflects 62% along a, 62% along b and 60% along c, a contrast of 2 points.", "The absorption of a small sphere of it in water has no strong, clear peak between 0.5 and 5 eV, but rises to 48 μm² per μm³ by 5 eV. The sphere's plasmon needs ε₁ near −3.5 and a small ε₂.", "From 2.37 eV to 2.80 eV, ε₁ is negative for one polarisation and positive for another, and that is the widest of several such stretches. But to count as hyperbolic it has to be larger in size than ε₂ in both, and no such range is 0.05 eV wide. Within that stretch it comes nearest at 2.66 eV, where ε is −0.87 + 19i along a, −1.5 + 17i along b and 2.0 + 22i along c.", "The remaining notes are on the crystal's structure and ground state.", "Another structure of this formula, one from OQMD in space group Fmmm, lies 14 meV per atom below the crystal."]}, "run_times": {"this_property": ["r²SCAN single point with independent-particle optics (12 atoms, 300 k-points, 150-point k-mesh for the optics, 205 bands, k·p interpolation between the k-points): 3.8 min on 4 vCPUs (Intel Xeon)."]}}